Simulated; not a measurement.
{"formula": "Y2Al3Si4", "space_group": "Cmce", "property": "relaxed structure and formation energy", "method": {"name": "r²SCAN", "program": "dft", "known_error": "On alloys and other crystals with few anions or none in our tests, it missed measured formation enthalpies by 0.05 eV per atom and volumes by 1.5% on average. Its competing phases and elements may have used any of our builds. Put on one zero, their energies agreed within 0.13 meV per atom in nine of ten, but about one magnetic run in fifty ended in another state."}, "notes": ["A learned potential took the relaxation's first steps, and DFT finished it. No distortion of lower symmetry was looked for, except any that an order of spins or orbitals brings, so the crystal may be unstable against one.", "The hull is built from a list of measured and predicted phases of these elements, in the same method. Most of those were relaxed by a learned potential and then loosely by DFT, which in a few left the potential's cell as it was.", "In our tests the cohesive energies of 22 transition metals missed by 0.4 eV per atom on average, and a compound carries its elements' errors in proportion.", "The states at the Fermi level are averaged over about 0.1 eV.", "A label such as Al1 counts that element's sites, in the structure's order.", "The formation energy is relative to hcp Y (ferromagnetic in r²SCAN, unlike the real metal; the moments lower that metal by about 40 meV per Y atom), fcc Al and diamond Si.", "Our list of phases has no other structure of this formula, so none was compared."], "values": {"formation_energy_eV_per_atom": -0.378, "energy_above_hull_meV_per_atom": 74, "cohesive_energy_eV_per_atom": 4.57, "band_gap_eV": 0.0, "states_at_fermi_level_per_eV_per_atom": 0.27, "unenhanced_sommerfeld_coefficient_mJ_per_K2_per_mol_of_atoms": 0.65, "density_g_per_cm3": 3.76, "volume_Å3_per_atom": 18.19, "magnetic_order": "none", "dimensions_of_bonding": 3, "is_polar": false, "nearest_neighbours_Å": {"Al–Si": 2.48, "Y–Si": 3.02}, "neighbours": {"Y": "8 Si (1 at 3.02, 2 at 3.05 and 5 at 3.10 Å), 6 Al (2 at 3.16, 2 at 3.31 and 2 at 3.40 Å) and 1 Y at 3.56 Å", "Al1": "6 Si (4 at 2.51 and 2 at 2.76 Å) and 4 Y at 3.40 Å", "Al2": "5 Si (1 at 2.48, 2 at 2.55 and 2 at 2.77 Å), 2 Al at 2.90 Å and 4 Y (2 at 3.16 and 2 at 3.31 Å)", "Si1": "3 Al (1 at 2.48 and 2 at 2.51 Å), 2 Si at 2.90 Å and 4 Y (2 at 3.05 and 2 at 3.10 Å)", "Si2": "5 Al (2 at 2.55, 1 at 2.76 and 2 at 2.77 Å) and 4 Y (1 at 3.02 and 3 at 3.10 Å)"}, "lowest_mixture_of_other_formulas": [{"formula": "YAl2Si2", "space_group": "P-3m1", "share_of_atoms": 0.556, "formation_energy_eV_per_atom": -0.414, "structure_is_from": "the Materials Project"}, {"formula": "YAlSi", "space_group": "Cmcm", "share_of_atoms": 0.333, "formation_energy_eV_per_atom": -0.667, "structure_is_from": "the Materials Project"}, {"formula": "Si", "share_of_atoms": 0.111}], "energy_above_that_mixture_meV_per_atom": 74}, "structure": {"cell": {"a": 5.8, "b": 14.637, "c": 7.712}, "sites": [["Y", "8f", 0, 0.1136, 0.4175], ["Al", "4a", 0, 0, 0], ["Al", "8e", 0.25, 0.2836, 0.25], ["Si", "8e", 0.25, 0.4531, 0.25], ["Si", "8f", 0, 0.1863, 0.0508]], "relaxed_in": "r²SCAN", "before_relaxation": {"source": "a calculated one from the Alexandria database", "space_group": "Cmce", "cell": {"a": 5.793, "b": 14.65, "c": 7.77}, "sites": [["Y", "8f", 0, 0.1134, 0.4177], ["Al", "4a", 0, 0, 0], ["Al", "8e", 0.25, 0.283, 0.25], ["Si", "8e", 0.25, 0.453, 0.25], ["Si", "8f", 0, 0.1857, 0.0493]]}}, "notes_on_the_results": {"notes": ["The relaxed crystal is itself among the listed phases, one from Alexandria.", "No lower state came from starting with parallel or opposed spins.", "Its electrons could fill whole bands, but these overlap the next by at least 1.53 eV."]}, "run_times": {"relaxation_and_ground_state": ["The learned potential PET-MAD, first guess at the structure, which DFT may not use (18 atoms): 17 s on 4 vCPUs (AMD EPYC).", "r²SCAN single point, 2 runs (18 atoms): 10 s (120 k-points, light settings) and 14 s (36 k-points, spin-polarised) on 4 vCPUs (AMD EPYC).", "r²SCAN single point, 8 runs: from 7 s (18 atoms, 120 k-points, spin-polarised, light settings) to 13 s (36 atoms, 60 k-points, spin-polarised, light settings) on 16 vCPUs (AMD EPYC), summing to 79 s.", "r²SCAN relaxation, 2 runs (18 atoms): 14 s (120 k-points, 7 steps) and 19 s (300 k-points, 5 steps) on 16 vCPUs (AMD EPYC).", "r²SCAN single point with band energies (18 atoms, 160 k-points, bands at 136 k-points): 9 s on 16 vCPUs (AMD EPYC).", "Together these used 35 vCPU-minutes."]}}